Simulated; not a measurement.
{"material": "Be(0001) on AlN(11−20) (wurtzite structure)", "family": "metal films on covalent crystals", "design": {"metal": "Be(0001)", "substrate": "AlN(11-20)"}, "interface": "Be(0001) on AlN(11−20) (wurtzite structure)", "metal_structure": "hcp", "model": "A clean film on a clean face, at 0 K. It is strained to a common cell with at least six of its atoms to a layer, and never to a smaller one or a multiple of that, even where the two lattices match, so it usually meets the face at many different sites. The work of adhesion is the work to part them, or twice the metal's surface energy if that is less. The contact angle follows from it by the Young–Dupré equation.", "method": "r²SCAN+rVV10 with PAW at 450 eV, in the DFT code. The learned potential PET-MAD searched for the face's reconstruction and the film's placing, and DFT relaxed the lowest that it found, with the ceramic's lower half held and the film's outer layers rigid. There is no dipole correction. Each material's crystal and surface energy, and an insulator's band edges, were calculated once beforehand, and aren't among this design's timed runs.", "check_against_measurements": {"summary": "This method failed its check. The work of adhesion was compared with published wetting, mostly read at second hand. Nearly all is of liquid drops, whose works were divided by 0.78, the median ratio of the liquids' measured tensions to the calculated surface energies. On 27 pairs, changes were 0.65 J/m² off, where 0.45 was allowed and predicting none gives 0.61, and the values were 0.7 J/m² too high on average, perhaps because the measured faces were oxidised. Changes of metal on one crystal were 0.44 off, against 0.70, and changes of crystal 0.92, against 0.36. The angle was not scored, and the height and the barrier are unchecked. Only six of the listed crystals were compared, and no film of Sb, Bi or a compound.", "properties": {}}, "known_limit": "The work to part is the strained film's, while the metal's surface energy is the unstrained one. The contact angle, the cap on the work of adhesion and any interface energy therefore mix the two, and may be biased where the strain changes the film's area by over 5%, as it does in this cell. The size of that bias wasn't calculated.", "work_of_adhesion_J_per_m2": 1.87, "work_to_part_J_per_m2": 1.87, "work_to_part_before_sides_relax_J_per_m2": 3.57, "work_to_part_by_PET_MAD_J_per_m2": 1.31, "given_back_as_sides_relax_J_per_m2": {"film": 1.22, "ceramic": 0.48}, "contact_angle_degrees": 94, "metal_surface_energy_J_per_m2": 1.99, "ceramic_surface_energy_mean_of_both_faces_J_per_m2": 2.71, "first_layer_above_highest_ceramic_atom_angstrom": 1.97, "first_layer_to_nearest_ceramic_atom": {"Be–Al": {"least_angstrom": 2.4, "mean_angstrom": 2.6, "film_atoms": 23, "film_atoms_near_the_least": 19, "near_means_within_angstrom": 0.35}, "Be–N": {"least_angstrom": 1.58, "mean_angstrom": 2.56, "film_atoms": 23, "film_atoms_near_the_least": 8, "near_means_within_angstrom": 0.35}}, "in_the_top_angstrom_of_a_cell_of_the_bare_face": "2 N and 2 Al", "area_angstrom2": 106.9, "film_principal_strains": [0.067, -0.0152], "angle_as_laid_between_film_shortest_in_plane_bond_and_face_shortest_repeat_degrees": 23.4, "k_mesh": [3, 3, 1], "electron_barrier_with_HSE06_edges_eV": 2.83, "ceramic_HSE06_gap_on_its_mesh_eV": 5.63, "barrier_range_over_the_middle_atoms_eV": 0.14, "barrier_definition": "The bulk's HSE06 conduction edge, lined up on the electrostatic potential at the slab's middle atoms, less the slab's r²SCAN+rVV10 Fermi level. The range is the span of those atoms' line-ups. That span is between single sites of a thin, relaxed slab, and isn't the mean's error. In 173 test designs the innermost atoms alone moved the mean by at most about 0.25 eV.", "bulk_HSE06_and_r2SCAN_edges_seconds_on_16_CPUs": 20, "structure_relaxed_by_PET_MAD": {"cell_angstrom": [[0.0, 9.945, 0.0], [-10.749, 0.0, 0.0], [0.0, 0.0, 26.291]], "elements": ["Al", "Al", "Al", "Al", "Al", "Al", "Al", "Al", "N", "N", "N", "N", "N", "N", "N", "N", "Al", "Al", "Al", "Al", "N", "N", "N", "N", "Al", "Al", "Al", "Al", "N", "N", "N", "N", "Al", "Al", "Al", "Al", "N", "N", "N", "N", "Al", "Al", "Al", "Al", "N", "N", "N", "N", "Al", "Al", "Al", "Al", "Al", "Al", "Al", "Al", "N", "N", "N", "N", "N", "N", "N", "N", "Al", "Al", "Al", "Al", "Al", "Al", "Al", "Al", "N", "N", "N", "N", "N", "N", "N", "N", "Al", "Al", "Al", "Al", "N", "N", "N", "N", "Al", "Al", "Al", "Al", "N", "N", "N", "N", "Be", "Be", "Be", "Be", "Be", "Be", "Be", "Be", "Be", "Be", "Be", "Be", "Be", "Be", "Be", "Be", "Be", "Be", "Be", "Be", "Be", "Be", "Be", "Be", "Be", "Be", "Be", "Be", "Be", "Be", "Be", "Be", "Be", "Be", "Be", "Be", "Be", "Be", "Be", "Be", "Be", "Be", "Be", "Be", "Be", "Be", "Be", "Be", "Be", "Be", "Be", "Be", "Be", "Be", "Be", "Be", "Be", "Be", "Be", "Be", "Be", "Be", "Be", "Be", "Be", "Be", "Be", "Be", "Be", "Be", "Be", "Be", "Be", "Be", "Be", "Be", "Be", "Be", "Be", "Be", "Be", "Be", "Be", "Be", "Be", "Be", "Be", "Be", "Be", "Be", "Be", "Be"], "positions_angstrom": [[-0.736, 9.861, 5.665], [-6.111, 9.861, 5.665], [-0.736, 4.888, 5.665], [-6.111, 4.888, 5.665], [-4.64, 2.401, 5.665], [-10.015, 2.401, 5.665], [-4.64, 7.374, 5.665], [-10.015, 7.374, 5.665], [-0.895, 3.124, 5.5], [-6.269, 3.124, 5.5], [-0.895, 8.097, 5.5], [-6.269, 8.097, 5.5], [-4.481, 0.638, 5.5], [-9.856, 0.638, 5.5], [-4.481, 5.61, 5.5], [-9.856, 5.61, 5.5], [-3.575, 0.017, 6.987], [-8.949, 0.017, 6.987], [-3.575, 4.99, 6.987], [-8.949, 4.99, 6.987], [-3.582, 3.092, 7.018], [-8.956, 3.092, 7.018], [-3.582, 8.065, 7.018], [-8.956, 8.065, 7.018], [-1.8, 2.504, 6.987], [-7.175, 2.504, 6.987], [-1.8, 7.476, 6.987], [-7.175, 7.476, 6.987], [-1.794, 0.606, 7.019], [-7.168, 0.606, 7.019], [-1.794, 5.578, 7.019], [-7.168, 5.578, 7.019], [-0.896, 0.004, 8.59], [-6.27, 0.004, 8.59], [-0.896, 4.976, 8.59], [-6.27, 4.976, 8.59], [-0.896, 3.078, 8.59], [-6.27, 3.078, 8.59], [-0.896, 8.051, 8.59], [-6.27, 8.051, 8.59], [-4.479, 2.49, 8.59], [-9.853, 2.49, 8.59], [-4.479, 7.462, 8.59], [-9.853, 7.462, 8.59], [-4.479, 0.592, 8.59], [-9.853, 0.592, 8.59], [-4.479, 5.565, 8.59], [-9.853, 5.565, 8.59], [-3.588, 0.009, 10.14], [-8.954, -0.005, 10.13], [-3.583, 4.966, 10.124], [-8.957, 4.98, 10.136], [-1.786, 2.49, 10.137], [-7.17, 2.477, 10.13], [-1.782, 7.459, 10.13], [-7.175, 7.468, 10.127], [-3.577, 3.072, 10.133], [-8.959, 3.079, 10.156], [-3.574, 8.057, 10.128], [-8.964, 8.045, 10.161], [-1.795, 0.597, 10.138], [-7.162, 0.582, 10.167], [-1.795, 5.559, 10.138], [-7.168, 5.571, 10.127], [-0.894, 0.004, 11.673], [-6.282, 0.013, 11.755], [-0.891, 4.967, 11.677], [-6.278, 4.952, 11.654], [-4.47, 2.494, 11.683], [-9.846, 2.478, 11.712], [-4.499, 7.448, 11.635], [-9.829, 7.466, 11.749], [-0.881, 3.066, 11.736], [-6.253, 3.076, 11.684], [-0.864, 8.071, 11.694], [-6.266, 8.054, 11.7], [-4.494, 0.598, 11.735], [-9.863, 0.594, 11.693], [-4.5, 5.566, 11.69], [-9.87, 5.565, 11.705], [-3.616, 9.891, 13.246], [-8.938, 9.968, 13.188], [-3.518, 5.042, 13.191], [-9.061, 4.924, 13.251], [-3.518, 3.178, 13.134], [-8.938, 3.047, 13.275], [-3.621, 8.009, 13.166], [-8.846, 8.107, 13.258], [-1.808, 2.435, 13.24], [-7.126, 2.534, 13.226], [-1.825, 7.517, 13.174], [-7.138, 7.388, 13.196], [-1.842, 0.547, 13.201], [-7.188, 0.66, 13.29], [-1.758, 5.657, 13.171], [-7.29, 5.515, 13.126], [-11.712, 5.724, 14.641], [-12.86, 7.769, 15.604], [-14.995, 7.448, 14.626], [-17.318, 7.061, 15.527], [-20.297, 6.148, 15.44], [-12.056, 9.898, 14.694], [-14.36, 9.535, 15.648], [-16.465, 8.981, 15.449], [-19.421, 8.198, 14.964], [-10.82, 8.117, 15.39], [-13.418, 11.594, 15.6], [-15.691, 11.101, 15.411], [-18.024, 10.703, 15.006], [-20.584, 10.247, 15.438], [-12.55, 13.646, 15.517], [-14.879, 13.084, 14.652], [-16.929, 13.012, 15.464], [-20.024, 12.247, 14.72], [-11.265, 12.01, 15.501], [-13.819, 5.72, 15.597], [-15.774, 15.046, 15.526], [-17.586, 14.944, 14.549], [-21.069, 14.125, 15.399], [-10.562, 6.812, 17.202], [-11.907, 8.543, 17.311], [-14.276, 8.086, 17.181], [-16.536, 7.718, 17.313], [-18.977, 7.131, 17.051], [-11.005, 10.681, 17.199], [-13.292, 10.28, 17.279], [-15.67, 9.849, 17.276], [-18.012, 9.309, 17.011], [-20.36, 8.931, 17.132], [-12.408, 12.442, 17.296], [-14.762, 11.982, 17.215], [-17.062, 11.551, 17.119], [-19.397, 11.09, 17.12], [-11.484, 14.615, 17.175], [-13.855, 14.171, 17.166], [-16.128, 13.737, 17.296], [-18.484, 13.247, 17.113], [-20.806, 12.856, 17.132], [-12.831, 6.43, 17.294], [-15.188, 5.963, 17.322], [-17.48, 5.465, 17.012], [-19.933, 14.972, 17.233], [-11.586, 5.973, 19.006], [-12.988, 7.703, 19.006], [-15.325, 7.27, 19.006], [-17.662, 6.838, 19.006], [-19.998, 6.405, 19.006], [-12.054, 9.865, 19.006], [-14.39, 9.432, 19.006], [-16.727, 9.0, 19.006], [-19.064, 8.568, 19.006], [-10.652, 8.135, 19.006], [-13.456, 11.594, 19.006], [-15.792, 11.162, 19.006], [-18.129, 10.73, 19.006], [-20.466, 10.297, 19.006], [-12.521, 13.756, 19.006], [-14.858, 13.324, 19.006], [-17.194, 12.892, 19.006], [-19.531, 12.459, 19.006], [-11.119, 12.027, 19.006], [-13.923, 5.541, 19.006], [-16.26, 15.054, 19.006], [-18.596, 14.621, 19.006], [-20.933, 14.189, 19.006], [-10.496, 6.838, 20.791], [-11.898, 8.568, 20.791], [-14.234, 8.135, 20.791], [-16.571, 7.703, 20.791], [-18.908, 7.27, 20.791], [-10.963, 10.73, 20.791], [-13.3, 10.297, 20.791], [-15.637, 9.865, 20.791], [-17.973, 9.432, 20.791], [-20.31, 9.0, 20.791], [-12.365, 12.459, 20.791], [-14.702, 12.027, 20.791], [-17.039, 11.594, 20.791], [-19.375, 11.162, 20.791], [-11.43, 14.621, 20.791], [-13.767, 14.189, 20.791], [-16.104, 13.756, 20.791], [-18.441, 13.324, 20.791], [-20.777, 12.892, 20.791], [-12.832, 6.406, 20.791], [-15.169, 5.973, 20.791], [-17.506, 5.541, 20.791], [-19.843, 15.054, 20.791]]}, "structure_relaxed_by_DFT": {"cell_angstrom": [[0.0, 9.945, 0.0], [-10.749, 0.0, 0.0], [0.0, 0.0, 26.291]], "elements": ["Al", "Al", "Al", "Al", "Al", "Al", "Al", "Al", "N", "N", "N", "N", "N", "N", "N", "N", "Al", "Al", "Al", "Al", "N", "N", "N", "N", "Al", "Al", "Al", "Al", "N", "N", "N", "N", "Al", "Al", "Al", "Al", "N", "N", "N", "N", "Al", "Al", "Al", "Al", "N", "N", "N", "N", "Al", "Al", "Al", "Al", "Al", "Al", "Al", "Al", "N", "N", "N", "N", "N", "N", "N", "N", "Al", "Al", "Al", "Al", "Al", "Al", "Al", "Al", "N", "N", "N", "N", "N", "N", "N", "N", "Al", "Al", "Al", "Al", "N", "N", "N", "N", "Al", "Al", "Al", "Al", "N", "N", "N", "N", "Be", "Be", "Be", "Be", "Be", "Be", "Be", "Be", "Be", "Be", "Be", "Be", "Be", "Be", "Be", "Be", "Be", "Be", "Be", "Be", "Be", "Be", "Be", "Be", "Be", "Be", "Be", "Be", "Be", "Be", "Be", "Be", "Be", "Be", "Be", "Be", "Be", "Be", "Be", "Be", "Be", "Be", "Be", "Be", "Be", "Be", "Be", "Be", "Be", "Be", "Be", "Be", "Be", "Be", "Be", "Be", "Be", "Be", "Be", "Be", "Be", "Be", "Be", "Be", "Be", "Be", "Be", "Be", "Be", "Be", "Be", "Be", "Be", "Be", "Be", "Be", "Be", "Be", "Be", "Be", "Be", "Be", "Be", "Be", "Be", "Be", "Be", "Be", "Be", "Be", "Be", "Be"], "positions_angstrom": [[-0.736, 9.861, 5.665], [-6.111, 9.861, 5.665], [-0.736, 4.888, 5.665], [-6.111, 4.888, 5.665], [-4.64, 2.401, 5.665], [-10.015, 2.401, 5.665], [-4.64, 7.374, 5.665], [-10.015, 7.374, 5.665], [-0.895, 3.124, 5.5], [-6.269, 3.124, 5.5], [-0.895, 8.097, 5.5], [-6.269, 8.097, 5.5], [-4.481, 0.638, 5.5], [-9.856, 0.638, 5.5], [-4.481, 5.61, 5.5], [-9.856, 5.61, 5.5], [-3.575, 0.017, 6.987], [-8.949, 0.017, 6.987], [-3.575, 4.99, 6.987], [-8.949, 4.99, 6.987], [-3.582, 3.092, 7.018], [-8.956, 3.092, 7.018], [-3.582, 8.065, 7.018], [-8.956, 8.065, 7.018], [-1.8, 2.504, 6.987], [-7.175, 2.504, 6.987], [-1.8, 7.476, 6.987], [-7.175, 7.476, 6.987], [-1.794, 0.606, 7.019], [-7.168, 0.606, 7.019], [-1.794, 5.578, 7.019], [-7.168, 5.578, 7.019], [-0.896, 0.004, 8.59], [-6.27, 0.004, 8.59], [-0.896, 4.976, 8.59], [-6.27, 4.976, 8.59], [-0.896, 3.078, 8.59], [-6.27, 3.078, 8.59], [-0.896, 8.051, 8.59], [-6.27, 8.051, 8.59], [-4.479, 2.49, 8.59], [-9.853, 2.49, 8.59], [-4.479, 7.462, 8.59], [-9.853, 7.462, 8.59], [-4.479, 0.592, 8.59], [-9.853, 0.592, 8.59], [-4.479, 5.565, 8.59], [-9.853, 5.565, 8.59], [-3.588, 0.011, 10.144], [-8.955, -0.005, 10.132], [-3.586, 4.968, 10.132], [-8.96, 4.981, 10.139], [-1.787, 2.49, 10.141], [-7.168, 2.477, 10.131], [-1.778, 7.46, 10.137], [-7.172, 7.468, 10.13], [-3.576, 3.074, 10.131], [-8.958, 3.08, 10.146], [-3.57, 8.058, 10.121], [-8.96, 8.045, 10.147], [-1.796, 0.595, 10.133], [-7.163, 0.582, 10.157], [-1.799, 5.56, 10.136], [-7.171, 5.571, 10.118], [-0.891, -0.002, 11.674], [-6.28, 0.01, 11.748], [-0.899, 4.968, 11.687], [-6.279, 4.952, 11.649], [-4.465, 2.501, 11.694], [-9.858, 2.476, 11.697], [-4.496, 7.45, 11.634], [-9.822, 7.471, 11.74], [-0.891, 3.067, 11.724], [-6.245, 3.08, 11.664], [-0.86, 8.066, 11.691], [-6.259, 8.051, 11.687], [-4.492, 0.606, 11.721], [-9.868, 0.597, 11.673], [-4.502, 5.57, 11.687], [-9.879, 5.57, 11.69], [-3.606, 9.901, 13.236], [-8.945, 10.004, 13.194], [-3.528, 5.042, 13.21], [-9.077, 4.905, 13.235], [-3.527, 3.175, 13.153], [-8.941, 3.033, 13.226], [-3.618, 8.022, 13.142], [-8.814, 8.131, 13.198], [-1.816, 2.425, 13.243], [-7.128, 2.548, 13.209], [-1.825, 7.516, 13.186], [-7.124, 7.374, 13.196], [-1.83, 0.536, 13.184], [-7.18, 0.666, 13.257], [-1.756, 5.652, 13.182], [-7.307, 5.5, 13.099], [-11.795, 5.762, 14.713], [-12.893, 7.772, 15.585], [-14.958, 7.511, 14.623], [-17.301, 7.081, 15.512], [-20.321, 6.183, 15.402], [-12.088, 9.954, 14.734], [-14.336, 9.556, 15.616], [-16.421, 9.008, 15.486], [-19.554, 8.198, 14.865], [-10.872, 8.125, 15.396], [-13.412, 11.612, 15.624], [-15.655, 11.109, 15.399], [-17.975, 10.78, 14.943], [-20.601, 10.262, 15.402], [-12.527, 13.676, 15.489], [-14.847, 13.087, 14.709], [-16.954, 12.992, 15.424], [-19.98, 12.324, 14.733], [-11.25, 12.051, 15.451], [-13.874, 5.759, 15.594], [-15.794, 15.012, 15.492], [-17.61, 15.028, 14.558], [-21.097, 14.155, 15.399], [-10.592, 6.815, 17.168], [-11.92, 8.567, 17.263], [-14.344, 8.063, 17.115], [-16.567, 7.726, 17.301], [-18.973, 7.136, 17.01], [-11.051, 10.695, 17.137], [-13.305, 10.286, 17.261], [-15.651, 9.874, 17.27], [-18.025, 9.3, 16.983], [-20.367, 8.936, 17.095], [-12.398, 12.459, 17.28], [-14.779, 11.985, 17.187], [-17.077, 11.519, 17.073], [-19.386, 11.091, 17.082], [-11.506, 14.644, 17.134], [-13.918, 14.153, 17.086], [-16.145, 13.728, 17.257], [-18.489, 13.232, 17.066], [-20.81, 12.846, 17.088], [-12.835, 6.432, 17.257], [-15.235, 5.971, 17.278], [-17.488, 5.459, 16.967], [-19.915, 14.973, 17.172], [-11.591, 5.983, 18.963], [-12.993, 7.713, 18.963], [-15.329, 7.28, 18.963], [-17.666, 6.848, 18.963], [-20.003, 6.415, 18.963], [-12.058, 9.875, 18.963], [-14.395, 9.442, 18.963], [-16.731, 9.01, 18.963], [-19.068, 8.578, 18.963], [-10.656, 8.145, 18.963], [-13.46, 11.604, 18.963], [-15.797, 11.172, 18.963], [-18.134, 10.74, 18.963], [-20.47, 10.307, 18.963], [-12.525, 13.766, 18.963], [-14.862, 13.334, 18.963], [-17.199, 12.902, 18.963], [-19.536, 12.469, 18.963], [-11.123, 12.037, 18.963], [-13.927, 5.551, 18.963], [-16.264, 15.064, 18.963], [-18.601, 14.631, 18.963], [-20.938, 14.199, 18.963], [-10.5, 6.848, 20.748], [-11.902, 8.578, 20.748], [-14.239, 8.145, 20.748], [-16.576, 7.713, 20.748], [-18.912, 7.28, 20.748], [-10.968, 10.74, 20.748], [-13.304, 10.307, 20.748], [-15.641, 9.875, 20.748], [-17.978, 9.442, 20.748], [-20.314, 9.01, 20.748], [-12.37, 12.469, 20.748], [-14.706, 12.037, 20.748], [-17.043, 11.604, 20.748], [-19.38, 11.172, 20.748], [-11.435, 14.631, 20.748], [-13.772, 14.199, 20.748], [-16.108, 13.766, 20.748], [-18.445, 13.334, 20.748], [-20.782, 12.902, 20.748], [-12.837, 6.416, 20.748], [-15.174, 5.983, 20.748], [-17.51, 5.551, 20.748], [-19.847, 15.064, 20.748]]}, "run_times": ["search of a film's placings with PET-MAD (188 atoms): 383 s on 16 vCPUs (AMD EPYC).", "r²SCAN+rVV10 relaxation of a slab, 5 runs (92 to 188 atoms): 75 to 530 s each on 16 vCPUs (AMD EPYC, Intel Xeon).", "r²SCAN+rVV10 levels of a slab (188 atoms): 176 s on 16 vCPUs (Intel Xeon)."]}